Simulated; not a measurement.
{"formula": "CuPdO2", "space_group": "Pmna", "property": "relaxed structure and formation energy", "method": {"name": "r²SCAN+U (U = 3 eV on Cu)", "program": "dft", "known_error": "On oxides, oxysalts and halides of mono- and divalent Cu in our tests, each left out of the fit of its elements' energies, it missed measured formation enthalpies by 0.02 eV per atom on average. Its competing phases and elements may have used one too. Put on one zero, their energies agreed within 0.13 meV per atom in nine of ten, but about one magnetic run in fifty ended in another state."}, "notes": ["A learned potential took the relaxation's first steps, and DFT finished it. No distortion of lower symmetry was looked for, except any that an order of spins or orbitals brings, so the crystal may be unstable against one.", "The hull is built from a list of measured and predicted phases of these elements, in the same method. Most of those were relaxed by a learned potential and then loosely by DFT, which in a few left the potential's cell as it was.", "The energies of the metals with a U, and of O₂, F₂ and Cl₂, each have a shift that is fitted to measured formation enthalpies.", "The relaxed crystal is itself among the listed phases, one from the Materials Project.", "Its gap is called direct or indirect in the zone of the magnetic cell, which is twice as large as the crystal's primitive cell and folds its bands.", "In our tests on ten oxides and oxychlorides of divalent Cu, the gap in r²SCAN with a U missed measured ones by 0.4 eV on average, and was from 1.0 too narrow to 0.4 too wide.", "r²SCAN+U can choose the wrong magnetic order, or give one to a crystal that really has none.", "Where Cu is beyond divalent, the gap and the moments can be false: r²SCAN with a U gave both to LaCuO₃, whose films are paramagnetic metals (Wang et al., arXiv:2504.07369, 2025)."], "caution": "Some of these results are doubtful; see the notes after them.", "values": {"formation_energy_eV_per_atom": -0.774, "energy_above_hull_meV_per_atom": 0, "band_gap_eV": 1.34, "gap_is_direct": false, "least_direct_gap_eV": 1.53, "density_g_per_cm3": 7.23, "volume_Å3_per_atom": 11.6, "magnetic_order": "antiferromagnetic", "kind_of_order_is_decided_in_this_method": true, "net_moment_μB_per_formula_unit": 0.0, "dimensions_of_bonding": 3, "is_polar": false, "nearest_neighbours_Å": {"Cu–O": 1.95, "Pd–O": 2.02}, "neighbours": {"Cu": "4 O at 1.95 Å and 4 Pd at 2.97 Å [CuO₄ square, angles 85 to 95°]", "Pd": "4 O at 2.02 Å and 4 Cu at 2.97 Å [PdO₄ square, angles 81 to 99°]", "O": "2 Cu at 1.95 Å and 2 Pd at 2.02 Å"}, "shortest_distances_of_other_pairs_Å": {"Cu–Cu": 3.37, "Pd–Pd": 3.37}, "lowest_mixture_of_other_formulas": [{"formula": "CuO", "space_group": "C2/c", "share_of_atoms": 0.5, "formation_energy_eV_per_atom": -0.813, "structure_is_from": "the Materials Project"}, {"formula": "PdO", "space_group": "P4_2/mmc", "share_of_atoms": 0.5, "formation_energy_eV_per_atom": -0.66, "structure_is_from": "the Materials Project"}], "energy_above_that_mixture_meV_per_atom": -38}, "structure": {"cell": {"a": 5.258, "b": 4.183, "c": 4.219}, "sites": [["Cu", "2a", 0, 0, 0], ["Pd", "2c", 0.5, 0.5, 0], ["O", "4g", 0.25, 0.2359, 0.25]], "relaxed_in": "r²SCAN+U (U = 3 eV on Cu)", "before_relaxation": {"source": "a calculated one from the Materials Project", "space_group": "Pmna", "cell": {"a": 5.248, "b": 4.19, "c": 4.216}, "sites": [["Cu", "2a", 0, 0, 0], ["Pd", "2c", 0.5, 0.5, 0], ["O", "4g", 0.25, 0.2337, 0.25]]}}, "notes_on_the_results": {"notes": ["The formation energy is relative to Cu's fitted energy, fcc Pd (ferromagnetic in r²SCAN, unlike the real metal; the moments lower it by about 10 meV per atom) and O₂'s fitted energy.", "Another structure of this formula, one from the Materials Project in space group Pmmm, lies 60 meV per atom above the crystal.", "Occupations of the d shells' natural orbitals, out of 1 for each spin, with U = 3 eV on Cu: Cu, majority 1.00 × 2, 0.99, 0.98 × 2 and minority 1.00 × 2, 0.99, 0.98, 0.39.", "The electrons with a U may settle in several states, and this is the lowest that a search found in this cell."]}, "run_times": {"relaxation_and_ground_state": ["The learned potential PET-MAD, first guess at the structure, which DFT may not use (8 atoms): 29 s on 4 vCPUs (Intel Xeon).", "r²SCAN+U single point, 19 runs: from 7 s (8 atoms, 96 k-points, spin-polarised) to 33 s (16 atoms, 120 k-points, spin-polarised, light settings) on 4 vCPUs (AMD EPYC), summing to 5.3 min.", "r²SCAN+U single point, 3 runs (16 atoms, spin-polarised): from 10 s (120 k-points, light settings) to 16 s (210 k-points) on 16 vCPUs (AMD EPYC), summing to 39 s.", "r²SCAN+U search for the lowest filling of the orbitals, 2 runs (spin-polarised, light settings): 13 s (16 atoms, 18 k-points) and 15 s (8 atoms, 36 k-points) on 4 vCPUs (AMD EPYC).", "r²SCAN+U relaxation, 2 runs (spin-polarised): 9 s (8 atoms, 200 k-points, 6 steps) and 14 s (16 atoms, 48 k-points, 5 steps) on 16 vCPUs (AMD EPYC).", "r²SCAN+U single point with band energies, 2 runs (16 atoms, 210 k-points, spin-polarised): 16 s (bands at 36 k-points) and 25 s (bands at 85 k-points) on 16 vCPUs (AMD EPYC).", "Together these used 53 vCPU-minutes."]}}